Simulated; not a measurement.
{"formula": "Cr2SiO4", "space_group": "Fddd", "property": "the thermal expansion, the Grüneisen parameter, and the volume and bulk modulus when warm", "method": {"name": "quasi-harmonic phonons, starting from the crystal as relaxed in r²SCAN+U (U = 1 eV on Cr)", "program": "The DFT code; the learned potential PET-OMat", "settings": {"functional": "r2SCAN+U", "axes": false}, "run_in": "r²SCAN+U", "by_quantity": ["bulk modulus: r²SCAN+U, Reuss's bound at 300 K", "Grüneisen parameter: r²SCAN+U, quasi-harmonic to first order, at 300 K", "heat capacity: r²SCAN+U, quasi-harmonic to first order, at constant pressure, with the electrons' part, if any, at 300 K", "linear thermal expansion: r²SCAN+U, quasi-harmonic to first order, at 300 K; a mean over directions", "mean linear thermal expansion: r²SCAN+U, quasi-harmonic to first order; a mean over directions"], "in_general": "Phonons at a few wavevectors are calculated with the crystal pulled and pushed, after relaxing it in the chosen functional. Grüneisen's relation gives the expansion, at the volume of 0 K. Further anharmonicity and magnetic disorder are left out. For 50 simple crystals at 300 K, PBEsol and r²SCAN were typically 5–10% off measurement, and one time in ten a quarter off (Adachi, 2009; Corruccini and Gniewek, 1961; others). The DFT code gives the forces and stresses. Our own scripts take the compliance and the phonons by finite differences, and sum over the modes. Learned potentials, on structures that they relaxed, usually guide the choice of wavevectors and swelling.", "caveats": ["Learned potentials only chose its wavevectors and screened its stability.", "Here the full approximation takes each frequency as a straight line in the strain. In our test on seven cubic crystals, a fifth to a third of its rise over the first-order value came from that simplification.", "This first-order formula was chosen here over the full quasi-harmonic one because it matched measured expansions better, and this crystal may have been among those compared."]}, "values": {"mean_linear_thermal_expansion_at_300_K_by_r²SCAN+U_in_10⁻⁶/K": 7.3, "mean_linear_thermal_expansion_from_300_to_1000_K_by_r²SCAN+U_in_10⁻⁶/K": 8.5, "mean_Grüneisen_parameter_at_300_K_by_r²SCAN+U": 0.7, "thermal_pressure_coefficient_at_300_K_by_r²SCAN+U_in_MPa/K": 1.84, "Reuss_bulk_modulus_at_300_K_by_r²SCAN+U_in_GPa": "80.6 (and 89.5 at 0 K without vibrations)", "heat_capacity_at_constant_pressure_at_300_K_by_r²SCAN+U_in_J/(K·mol_of_atoms)": 17.6, "volume_at_300_K_with_vibrations_by_r²SCAN+U_in_Å³_per_atom": "11.11 (and 10.99 without them)", "mean_linear_thermal_expansion_at_300_K_in_the_full_quasi-harmonic_approximation_by_r²SCAN+U_in_10⁻⁶/K": 7.7, "share_of_the_positive_part_of_the_expansion_at_300_K_that_modes_with_a_negative_Grüneisen_parameter_cancel_by_r²SCAN+U_in_%": 1}, "structure": {"origin_choice": 2, "cell": {"a": 5.686, "b": 9.687, "c": 11.179}, "sites": [["Cr", "16f", 0.125, 0.4827, 0.125], ["Si", "8a", 0.125, 0.125, 0.125], ["O", "32h", 0.0434, 0.2706, 0.4509]], "relaxed_in": "r²SCAN+U (U = 1 eV on Cr)", "starting_structure": "a measured one from the Crystallography Open Database"}, "notes_on_the_results": {"notes": ["Thermal expansion, quasi-harmonic to first order, in the DFT code with r²SCAN+U. The phonons are frozen waves at 3 special wavevectors, in supercells of up to 56 atoms, with the crystal pulled and pushed by up to 0.8%. As a check, a set that samples the zone more coarsely (2 special wavevectors, in supercells of up to 28 atoms) gives a mean coefficient of 7.8 × 10⁻⁶/K and a mean Grüneisen parameter of 0.75. Both sets were chosen by the learned potential PET-OMat, which gives 11.5 × 10⁻⁶/K for the mean coefficient, on a structure that the potential relaxed and DFT didn't.", "At 300 K the mean linear coefficient is 7.3 × 10⁻⁶/K. The mean coefficient is 3.8 at 100 K, 6.2 at 200 K, 7.9 at 400 K, 8.3 at 500 K, 8.8 at 700 K, 9.0 at 1000 K and 9.1 at 1300 K, and averages 8.5 from 300 to 1000 K. The modes and the stiffness are kept as at 0 K, so a real crystal's coefficient usually rises further when hot.", "At 300 K the coefficient is the mean Grüneisen parameter, 0.70, times the heat capacity, 2.64 J/(K cm³), over three times the bulk modulus, 84.0 GPa by Reuss's bound, all at the volume that zero-point motion gives at 0 K. The first two multiply to the thermal pressure coefficient, by which the pressure rises at fixed volume: 1.84 MPa/K. The full quasi-harmonic approximation, which lets the crystal soften as it swells, gives 7.7 × 10⁻⁶/K, and in insulators tends to overshoot. Here the full approximation takes each frequency as a straight line in the strain. In our test on seven cubic crystals, a fifth to a third of its rise over the first-order value came from that simplification.", "The lowest third of the modes, at 165 cm⁻¹ on average and with 60% of their kinetic energy on Cr, have a Grüneisen parameter of 0.99, and add 4.6 × 10⁻⁶/K to the mean coefficient. For the middle third (363 cm⁻¹, 69% on O) those are 0.55 and 2.1, and for the highest (760 cm⁻¹, 71% on O) 0.30 and 0.6. In the coarser set of wavevectors the parameters differ from these by up to 0.09, and the frequencies by up to 7%. Modes with a negative Grüneisen parameter cancel under 1% of what the rest adds. In the coarser set that share is 1%.", "Zero-point motion changes the static crystal's volume by +0.67%, and warming to 300 K by a further +0.41%, which makes 11.11 Å³ per atom. That takes the bulk modulus from the static crystal's 89.5 GPa to 80.6. The heat capacity at 300 K is 17.6 J/(K·mol of atoms) at constant volume, and 17.6 at constant pressure.", "The calculated modes' frequencies follow, in cm⁻¹ at the volume of 0 K, with each one's Grüneisen parameter under an even pressure in brackets. At q = (1/2, 0, 1/2), which stands for 50.0% of the zone: 91 (0.67), 107 (0.13), 113 (1.37), 129 (3.06), 138 (0.83), 146 (1.12), 151 (1.38), 169 (0.78), 191 (0.28), 191 (0.41), 212 (1.00), 226 (0.32), 231 (0.67), 244 (0.49), 282 (1.06), 290 (0.13), 290 (0.82), 303 (0.63), 311 (0.56), 338 (0.33), 359 (0.41), 365 (0.40), 391 (0.65), 397 (0.59), 404 (0.63), 409 (0.73), 448 (0.34), 458 (0.35), 498 (−0.03), 523 (0.12), 563 (0.40), 564 (0.14), 572 (0.09), 580 (0.41), 880 (0.49), 884 (0.42), 898 (0.45), 901 (0.49), 914 (0.50), 934 (0.57), 962 (0.58), 1004 (0.40). At q = (0, 1/2, 0), which stands for 25.0% of the zone: 48 (0.23), 52 (−0.36), 72 (6.05), 76 (−0.24), 124 (1.24), 142 (1.16), 153 (1.09), 156 (2.33), 163 (0.50), 178 (0.11), 195 (0.47), 220 (1.17), 241 (0.34), 253 (0.99), 254 (0.43), 278 (0.94), 316 (0.78), 317 (0.64), 346 (0.15), 358 (0.06), 362 (0.70), 364 (0.41), 392 (0.82), 408 (0.83), 428 (0.82), 432 (0.59), 447 (0.11), 482 (0.10), 499 (0.11), 527 (0.08), 539 (0.04), 549 (0.08), 555 (0.47), 571 (0.46), 869 (0.58), 879 (0.39), 887 (0.51), 896 (0.37), 918 (0.53), 919 (0.47), 977 (0.52), 997 (0.54). At q = (0, 1/2, 1), which stands for 25.0% of the zone: 2 × 98 (2.52), 2 × 138 (0.62), 2 × 158 (0.91), 2 × 177 (1.68), 2 × 194 (0.97), 2 × 219 (0.16), 2 × 256 (0.44), 2 × 269 (0.45), 2 × 284 (0.98), 2 × 342 (0.46), 2 × 348 (0.54), 2 × 382 (0.32), 2 × 405 (0.80), 2 × 482 (0.20), 2 × 505 (0.07), 2 × 528 (0.10), 2 × 594 (0.48), 2 × 889 (0.38), 2 × 902 (0.53), 2 × 946 (0.48), 2 × 957 (0.54). Here q is in the reciprocal axes of the conventional cell.", "In DFT the crystal is stable at the wavevectors that were calculated, near the volume that zero-point motion gives it, and hasn't been tested elsewhere. It is stable throughout the zone in the learned potential PET-OMat, on a structure that the potential relaxed and DFT didn't. Left out are defects, melting and other changes of phase, and any anharmonicity beyond the modes' shift with strain. The spins keep their order at 0 K, so what its loss does to the volume, which makes Invar and other magnets shrink, is left out too."]}, "run_times": {"this_calculation": ["The learned potential PET-OMat, relaxation, and quasi-harmonic phonons in supercells (14-atom unit cell): 51 s on 4 vCPUs (AMD EPYC).", "r²SCAN+U single point, 18 runs (14 atoms, 189 k-points, spin-polarised): 23 to 80 s each on 4 vCPUs, summing to 12 min.", "r²SCAN+U single point, 100 runs (spin-polarised): from 19 s (28 atoms, 54 k-points) to 2.3 min (56 atoms, 36 k-points) on 16 vCPUs, summing to 93 min.", "Together these used 26 vCPU-hours."]}}